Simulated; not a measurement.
{"formula": "Bi3AsTe3S3", "space_group": "R3m", "property": "band gap", "method": {"name": "HSE06, without phonons or spin–orbit coupling, but for the values that name the coupling", "program": "dft"}, "notes": ["The change that spin–orbit coupling makes to the gap is from HSE06 made self-consistent with it.", "In our tests on 16 gaps under 4 eV, HSE06 with the coupling was 0.2 eV narrower than measured on average, and it can be 1 eV narrower in an ionic crystal.", "Coordinates of k are in the reciprocal axes of the conventional cell."], "caution": "Some of these results are doubtful; see the notes after them.", "values": {"band_gap_eV": 0.4, "gap_type": "direct", "valence_top_at": "Γ", "conduction_bottom_at": "Γ", "least_direct_gap_eV": 0.4, "band_gap_with_spin_orbit_eV": 0.0}, "structure": {"cell": {"a": 4.109, "c": 58.888}, "sites": [["Bi", "3a", 0, 0, 0], ["Bi", "3a", 0, 0, 0.1049], ["Bi", "3a", 0, 0, 0.4996], ["As", "3a", 0, 0, 0.6104], ["Te", "3a", 0, 0, 0.1977], ["Te", "3a", 0, 0, 0.4072], ["Te", "3a", 0, 0, 0.9176], ["S", "3a", 0, 0, 0.3034], ["S", "3a", 0, 0, 0.6905], ["S", "3a", 0, 0, 0.8029]], "relaxed_in": "r²SCAN+rVV10", "starting_structure": "a calculated one, made by putting other elements into a structure from the Materials Project or the Crystallography Open Database and relaxing it with the learned potential PET-OMat"}, "ground_state": {"method": "r²SCAN+rVV10", "program": "dft", "energy_above_hull_meV_per_atom": 39, "band_gap_eV": 0.25, "band_gap_with_spin_orbit_eV": 0.0, "magnetic_order": "none"}, "notes_on_the_results": {"notes": ["The valence bands are as high at a point near k = (0.06, 0, 0.62), to within 0.01 eV.", "With the coupling, any gap is under 0.05 eV."], "on_the_method": {"known_error": "In our tests on 27 semiconductors to which it gave under 1 eV, HSE06 missed the measured gap by 0.2 eV on average."}}, "run_times": {"this_property": ["HSE06 single point with band energies, 4 runs (10 atoms, bands at 3 k-points): from 54 s (49 k-points) to 83 s (64 k-points) on 16 vCPUs (AMD EPYC), summing to 4.5 min.", "HSE06+SOC single point with band energies, 4 runs (10 atoms, 49 k-points): from 5.5 min (bands at 3 k-points) to 14 min (bands at 14 k-points) on 32 vCPUs (AMD EPYC), summing to 35 min.", "Together these used 20 vCPU-hours."]}}